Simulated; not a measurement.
{"formula": "Zr2Fe3Al", "space_group": "P6_3/mmc", "property": "altermagnetism and spin splitting", "method": {"name": "r²SCAN", "program": "dft", "known_error": "Its classing of a given order agreed with a second analysis for all 137 antiferromagnets in our tests, so it is as sure as the calculated order and structure."}, "notes": ["In the calculated order, spins are parallel out to 4.38 Å, and opposed in half of the Fe–Fe pairs at 4.41 Å and in 1/5 at 5.05 Å. The real crystal's pattern can be another.", "The remaining notes are on the crystal's structure and ground state.", "r²SCAN can give a metal moments that are too large, or that the real one lacks, and can choose the wrong order."], "caution": "The crystal's structure or ground state is in some doubt; see the notes after the results.", "structure": {"cell": {"a": 5.054, "c": 8.291}, "sites": [["Zr", "4f", "1/3", "2/3", 0.0638], ["Fe", "6h", 0.8288, 0.6576, 0.25], ["Al", "2a", 0, 0, 0]], "relaxed_in": "r²SCAN", "starting_structure": "a calculated one from the Materials Project"}, "values": {"is_altermagnet": false, "largest_spin_moment_within_a_sphere_μB": 2.33, "best_other_order_less_best_altermagnet_meV_per_magnetic_atom": -302}, "ground_state": {"method": "r²SCAN", "program": "dft", "energy_above_hull_meV_per_atom": 0, "magnetic_order": "antiferromagnetic"}, "notes_on_the_results": {"notes": ["It isn't an altermagnet, since a translation takes one spin's atoms to the other's, which makes the two spins' bands the same at every k-point. Of the orders that were searched, the best altermagnet lies 302 meV per Fe higher. That compares the best order of each sort on the structure and k-points of the search's rougher runs, and so leaves out what each gains by relaxing.", "The remaining notes are on the crystal's structure and ground state.", "Learned potentials relaxed some other structures of this formula and put them higher, and DFT didn't calculate them, so one may still be lower.", "In its magnetic order, a distortion shifts atoms by up to 0.02 Å, which is averaged out in the structure that is given."]}}